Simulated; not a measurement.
{"formula": "V2RuC", "space_group": "R-3m", "property": "electric field gradients and quadrupole couplings", "method": {"name": "r²SCAN", "program": "dft", "known_error": "In our tests on 74 crystals, 83 quadrupole couplings of various elements lay typically 10% from the measured ones, and within 25% four times in five, though small ones can be far off."}, "notes": ["The gradients are for atoms at rest. Vzz is the tensor's principal value of largest size. A coupling is the size of eQVzz/h, for the isotope's tabulated quadrupole moment Q (Stone, IAEA, INDC(NDS)-0833, 2021)."], "caution": "Some of these results are doubtful; see the notes after them.", "values": {"sites": {"V": {"Vzz_1e21_V_per_m2": -0.37, "asymmetry": 0.0, "Vzz_axis": "along c", "isotope": "51V", "quadrupole_coupling_size_MHz": 0.46, "highest_NQR_line_MHz": 0.099}, "Ru": {"Vzz_1e21_V_per_m2": -3.62, "asymmetry": 0.0, "isotope": "101Ru", "quadrupole_coupling_size_MHz": 40.3, "highest_NQR_line_MHz": 12.1}, "C": {"Vzz_1e21_V_per_m2": 0.09, "asymmetry": 0.0}}}, "structure": {"cell": {"a": 2.84, "c": 19.413}, "sites": [["V", "6c", 0, 0, 0.2259], ["Ru", "3a", 0, 0, 0], ["C", "3b", 0, 0, 0.5]], "relaxed_in": "r²SCAN", "starting_structure": "a calculated one from the Alexandria database"}, "ground_state": {"method": "r²SCAN", "program": "dft", "energy_above_hull_meV_per_atom": 50, "magnetic_order": "none"}, "notes_on_the_results": {"notes": ["By Löwdin's projections, V's d orbitals hold 3.85 electrons, and dxy + dx²−y² − (dxz + dyz)/2 − dz² is +0.04, with z along the axis of Vzz. These counts move charge from anions to cations, so they compare only between sites with like neighbours, and to about 0.03 electron. A positive imbalance makes Vzz more positive, but uneven p orbitals, which aren't counted, often outweigh it.", "At Ru and C, a coarser mesh of k-points may change the gradient by up to a quarter, or by 0.04 × 10²¹ V/m² where it is small."]}, "run_times": {"this_property": ["r²SCAN single point with electric field gradients, 2 runs (4 atoms): 9 s (10,800 k-points) and 20 s (25,600 k-points) on 16 vCPUs (AMD EPYC).", "r²SCAN single point (4 atoms, 6,125 k-points): 19 s on 4 vCPUs (AMD EPYC).", "Together these used 9.0 vCPU-minutes."]}}